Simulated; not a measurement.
{"formula": "CuMgSnS4", "space_group": "Imma", "property": "band gap", "method": {"name": "HSE06, without phonons or spin–orbit coupling", "program": "dft", "known_error": "We have no test on such magnets, and in our tests on 44 magnetic insulators of 3d metals HSE06 missed the measured gap by 0.7 eV on average."}, "notes": ["HSE06's band edges were sought on its k-mesh, at points where the ground state's bands lie at or near their edges, and where its own levels pointed to a narrower gap. So a place that symmetry doesn't fix is usually taken from those bands, and is only rough.", "HSE06 with spin–orbit coupling isn't set up here for magnets.", "Spin–orbit coupling, which is left out, may change this gap.", "Coordinates of k are in the reciprocal axes of the conventional cell."], "caution": "Some of these results are doubtful; see the notes after them.", "values": {"band_gap_eV": 0.15, "gap_type": "indirect", "valence_top_at": "near k = (0.42, 0, 0.08)", "conduction_bottom_at": "near k = (0.53, 0, 0)", "least_direct_gap_eV": 0.18, "least_direct_gap_at": "near k = (0.53, 0, 0)", "band_gap_with_spin_orbit_eV": null, "sizes_of_the_largest_moments_within_atomic_spheres_μB": {"Cu": 0.46}}, "structure": {"cell": {"a": 7.249, "b": 7.438, "c": 10.311}, "sites": [["Cu", "4e", 0, 0.25, 0.639], ["Mg", "4c", 0.25, 0.25, 0.25], ["Sn", "4a", 0, 0, 0], ["S", "8h", 0, 0.0085, 0.2449], ["S", "8i", 0.2499, 0.25, 0.499]], "relaxed_in": "r²SCAN", "starting_structure": "a calculated one from the Alexandria database"}, "ground_state": {"method": "r²SCAN", "program": "dft", "energy_above_hull_meV_per_atom": 95, "band_gap_eV": 0.0, "band_gap_with_spin_orbit_eV": 0.0, "magnetic_order": "antiferromagnetic", "kind_of_order_is_decided_in_this_method": false}, "notes_on_the_results": {"notes": ["At their nearest, the two edges' k-points lie 0.11 Å⁻¹ apart.", "HSE06's run for the gap ends with other moments than the ground state's: the moment on one Cu goes from 0.14 to 0.46 μB.", "The remaining notes are on the crystal's structure and ground state.", "The magnetic order is undecided, since the lowest states are too close to rank with confidence. Only some starts reach its moments, and DFT often gives such a metal moments that the real one lacks, so this one's may not be real."]}, "run_times": {"this_property": ["HSE06 single point with band energies, 3 runs (14 atoms, 4×4×4 k-mesh, spin-polarised): from 2.3 min (bands at 6 k-points) to 3.3 min (bands at 4 k-points) on 16 vCPUs (AMD EPYC), summing to 8.2 min.", "PBEsol+U single point (14 atoms, 2×2×2 k-mesh, spin-polarised): 7 s on 4 vCPUs (AMD EPYC).", "HSE06 single point (14 atoms, 4×4×4 k-mesh, spin-polarised): 4.2 min on 16 vCPUs (AMD EPYC).", "Together these used 3.3 vCPU-hours."]}}